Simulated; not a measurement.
{"formula": "Na3CoO3", "space_group": "P-1", "property": "band gap and magnetic moments under pressure", "method": {"name": "r²SCAN+U (U = 2.3 eV on Co), from cells of slightly less and more volume with the shape and atoms relaxed, at 0 K", "program": "dft", "known_error": "In our tests of r²SCAN on nine mostly stiff crystals without moments, the gap's dE/d ln V was on average 1.0 eV from the measured one and its dE/dP 7 meV per GPa, though a soft crystal's error per GPa can be many times that, and those tests say nothing of a magnet's slopes."}, "notes": ["The remaining notes are on the crystal's structure and ground state.", "In our tests on oxides, the gap in r²SCAN with a U missed measured ones by 0.5 eV on average, and was about as often too wide as too narrow.", "r²SCAN+U can choose the wrong magnetic order, or give one to a crystal that really has none."], "caution": "Some of these results are doubtful; see the notes after them.", "values": {"gap_slope_with_pressure_meV_per_GPa": -6.2, "gap_slope_with_log_volume_eV": 0.35, "least_direct_gap_slope_with_log_volume_eV": 0.3, "log_moment_slope_with_log_volume": 0.02, "hydrostatic_bulk_modulus_GPa": 56.4}, "structure": {"cell": {"a": 5.69, "b": 5.878, "c": 6.325, "alpha": 64.38, "beta": 89.37, "gamma": 85.55}, "sites": [["Na", "2i", 0.0632, 0.245, 0.2561], ["Na", "2i", 0.357, 0.7293, 0.0201], ["Na", "2i", 0.4385, 0.7315, 0.5549], ["Co", "2i", 0.1404, 0.3086, 0.6905], ["O", "2i", 0.1945, 0.5758, 0.374], ["O", "2i", 0.2421, 0.0292, 0.6554], ["O", "2i", 0.2534, 0.4069, 0.8999]], "relaxed_in": "r²SCAN+U (U = 2.3 eV on Co)", "starting_structure": "a measured one from the Crystallography Open Database"}, "ground_state": {"method": "r²SCAN+U", "program": "dft", "energy_above_hull_meV_per_atom": 0, "band_gap_eV": 2.21, "magnetic_order": "antiferromagnetic"}, "notes_on_the_results": {"notes": ["With 2% less and more volume (steps of 0.02 in ln V), and the shape and atoms relaxed, in the same magnetic order, the pressure changes by +1.18 and −1.08 GPa, which is a bulk modulus of 56.4 GPa. Each 1% of volume changes a by 0.35%, b by 0.36% and c by 0.29%, and the angles too.", "The r²SCAN+U gap changes by −8 meV when squeezed and by +6 meV when stretched, so dE/d ln V is 0.35 eV and dE/dP is −6.2 meV per GPa.", "The least direct gap changes by −7 meV when squeezed and by +5 meV when stretched, so its dE/d ln V is 0.30 eV and its dE/dP is −5.4 meV per GPa.", "The integral of the spin density's size, which is 0.58 μB per atom, changes by −0.03% when squeezed and by +0.03% when stretched, so d ln m/d ln V is 0.02.", "A slope of under 1 eV in the volume is within the method's error, so even its sign is unsure.", "The remaining notes are on the crystal's structure and ground state.", "Learned potentials relaxed some other structures of this formula and put them higher, and DFT didn't calculate them, so one may still be lower."]}, "run_times": {"this_property": ["r²SCAN+U relaxation in a fixed cell, 11 runs (28 atoms, 108 k-points, spin-polarised): from 40 s (2 steps) to 88 s (4 steps) on 16 vCPUs (AMD EPYC), summing to 12 min.", "r²SCAN+U single point with band energies, 3 runs (28 atoms, 108 k-points, bands at 62 k-points, spin-polarised): 42 to 47 s each on 16 vCPUs (AMD EPYC), summing to 2.2 min.", "Together these used 3.7 vCPU-hours."]}}